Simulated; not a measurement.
{"formula": "Li4SnSb2", "space_group": "R-3m", "property": "relaxed structure and formation energy", "method": {"name": "r²SCAN", "program": "dft", "known_error": "On compounds other than oxides and halides in our tests, it missed measured formation enthalpies by 0.06 eV per atom and volumes by 1.6% on average. Its competing phases and elements may have used any of our builds. Put on one zero, their energies agreed within 0.13 meV per atom in nine of ten, but about one magnetic run in fifty ended in another state."}, "notes": ["A learned potential took the relaxation's first steps, and DFT finished it. No distortion of lower symmetry was looked for, except any that an order of spins or orbitals brings, so the crystal may be unstable against one.", "The values with spin–orbit coupling rest on a further run, with no atom moved. All the others leave it out.", "The hull is built from a list of measured and predicted phases of these elements, in the same method. Most of those were relaxed by a learned potential and then loosely by DFT, which in a few left the potential's cell as it was.", "A label such as Li1 counts that element's sites, in the structure's order.", "The formation energy is relative to bcc Li, grey Sn and rhombohedral Sb.", "Our list of phases has no other structure of this formula, so none was compared.", "With spin–orbit coupling a gap in r²SCAN is usually too narrow, so it needn't be nearer the real one than the gap without."], "caution": "Some of these results are doubtful; see the notes after them.", "values": {"formation_energy_eV_per_atom": -0.508, "energy_above_hull_meV_per_atom": 63, "cohesive_energy_eV_per_atom": 2.6, "band_gap_eV": 0.68, "gap_is_direct": false, "least_direct_gap_eV": 0.98, "density_g_per_cm3": 4.19, "volume_Å3_per_atom": 22.1, "magnetic_order": "none", "formation_energy_with_spin_orbit_eV_per_atom": -0.506, "band_gap_with_spin_orbit_eV": 0.57, "least_direct_gap_with_spin_orbit_eV": 0.78, "dimensions_of_bonding": 3, "is_polar": false, "nearest_neighbours_Å": {"Li–Sb": 2.84, "Li–Sn": 3.03}, "neighbours": {"Li1": "4 Sb (1 at 2.84 and 3 at 2.98 Å), 1 Sn at 3.07 Å and 6 Li (3 at 3.24 and 3 at 3.30 Å)", "Li2": "4 Sb (3 at 2.84 and 1 at 3.18 Å), 3 Sn at 3.03 Å and 3 Li at 3.30 Å", "Sn": "8 Li (6 at 3.03 and 2 at 3.07 Å) and 6 Sb at 3.36 Å", "Sb": "8 Li (4 at 2.84, 3 at 2.98 and 1 at 3.18 Å) and 3 Sn at 3.36 Å"}, "lowest_mixture_of_other_formulas": [{"formula": "Li2Sb", "space_group": "P-62c", "share_of_atoms": 0.857, "formation_energy_eV_per_atom": -0.666, "structure_is_from": "the Materials Project"}, {"formula": "Sn", "share_of_atoms": 0.143}], "energy_above_that_mixture_meV_per_atom": 63}, "structure": {"cell": {"a": 4.776, "c": 23.496}, "sites": [["Li", "6c", 0, 0, 0.1305], ["Li", "6c", 0, 0, 0.3867], ["Sn", "3a", 0, 0, 0], ["Sb", "6c", 0, 0, 0.2513]], "relaxed_in": "r²SCAN", "before_relaxation": {"source": "a calculated one from the Alexandria database", "space_group": "R-3m", "cell": {"a": 4.795, "c": 23.482}, "sites": [["Li", "6c", 0, 0, 0.1301], ["Li", "6c", 0, 0, 0.3865], ["Sn", "3a", 0, 0, 0], ["Sb", "6c", 0, 0, 0.2509]]}}, "notes_on_the_results": {"notes": ["With a gap as narrow as this crystal's, r²SCAN can put the wrong valley lowest, as it does in Ge.", "No moments survive from a start with parallel spins.", "The band gap is indirect, from a point near k = (0.13, 0, 0.6) to the zone-boundary point k = (0.5, 0, 0.5). The least direct gap lies at a point near k = (0, 0.14, 0.46). Here k is in the reciprocal axes of the conventional cell.", "Without spin–orbit coupling, a narrow gap in r²SCAN of a compound of Sb, Te, Hg or Tl can be too wide as well as too narrow."]}, "run_times": {"relaxation_and_ground_state": ["The learned potential PET-MAD, first guess at the structure, which DFT may not use (7 atoms): 10 s on 4 vCPUs (Intel Xeon).", "r²SCAN single point, 3 runs (7 atoms): from 4 s (108 k-points) to 11 s (64 k-points, spin-polarised) on 4 vCPUs (Intel Xeon), summing to 25 s.", "r²SCAN relaxation (7 atoms, 108 k-points, 6 steps): 8 s on 4 vCPUs (Intel Xeon).", "r²SCAN single point with band energies, 3 runs (7 atoms, 196 k-points): from 9 s (bands at 26 k-points) to 15 s (bands at 99 k-points) on 4 vCPUs (Intel Xeon), summing to 35 s.", "r²SCAN+SOC single point with band energies (7 atoms, 108 k-points, bands at 10 k-points): 10 s on 4 vCPUs (Intel Xeon).", "r²SCAN+SOC single point with band energies (7 atoms, 108 k-points, with a search for the band edges over many further k-points): 12 s on 16 vCPUs (Intel Xeon).", "Together these used 9.1 vCPU-minutes."]}}